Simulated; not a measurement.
{"formula": "Tb4PtGa12", "space_group": "Im-3m", "property": "optical response and colour of a metal", "method": {"name": "r²SCAN", "program": "our DFT code", "known_error": "In our tests on 21 metals, its reflectance near 633 nm missed the measured one by 4 percentage points in the median, but by 19 to 28 in copper, TiN and AuAl₂, and in an earlier test by 38 in VN."}, "notes": ["The spectrum is that of independent particles, without local fields or spin–orbit coupling. The free electrons' damping isn't calculated, but taken as 0.1 eV. The transitions between bands are smeared by 0.1 eV, and their lifetimes, which would smooth peaks and dips, are left out.", "A reflectance is a flat surface's at normal incidence, and the colour is that of its mirror reflection in daylight. They and ε are means over polarisations. The film is free-standing and has that mean ε, and the sunlight is AM1.5G. The sphere is far smaller than the wavelength, and a value for a range is a mean over photon energy.", "The 4f electrons of Tb are held in the core, so every transition from or to them is missing.", "The lowest plasmon is taken as the first energy at which ε₁ rises through zero with an ε₂ under 2, or under 5 if that zero is sharp. The strongest peak of energy loss can lie far higher. Over 8 eV ε₁ often grazes zero, so the plasmon can be many eV wide, and another zero could have counted. Its energy hasn't been tested against measurement.", "The remaining notes are on the crystal's structure and ground state.", "Tb is calculated as trivalent, with its 4f electrons held in the core, so their moment and levels are left out. Its PAW file is pslibrary's, regenerated with an added f projector that was set by agreement with VASP.", "The ground state's values with spin–orbit coupling are our DFT code's without it, plus the changes that VASP finds in r²SCAN, since our DFT code can't add it with our PAW files that hold 4f electrons in the core."], "values": {"unscreened_plasma_energy_of_free_electrons_eV": 3.65, "lowest_plasmon_eV": 14.52, "interband_onset_eV": null, "reflectance_percent": {"450 nm": 62, "550 nm": 60, "633 nm": 61, "650 nm": 61}, "permittivity_at_633_nm": {"ε1": -4.1, "ε2": 26}, "interband_ε2": {"0.5 eV": 116, "0.75 eV": 74, "1 eV": 46, "1.25 eV": 44, "1.5 eV": 38, "2 eV": 26, "3 eV": 18, "5 eV": 8.6}, "plasmonic_quality_−ε1/ε2_at_633_nm": 0.16, "colour_CIELAB": {"L*": 82, "a*": 1, "b*": -1, "C*": 1}, "sunlight_absorbed_by_an_opaque_piece_percent": 35, "daylight_through_a_10_nm_film_percent": 16, "absorption_of_a_small_sphere_in_water_um2_per_um3": {"400 to 700 nm": 11, "700 to 1350 nm": 3.7}, "mean_interband_ε2_from_800_to_2500_nm": 58}, "structure": {"cell": {"a": 8.57}, "sites": [["Tb", "8c", 0.25, 0.25, 0.25], ["Pt", "2a", 0, 0, 0], ["Ga", "12d", 0.25, 0, 0.5], ["Ga", "12e", 0.2979, 0, 0]], "relaxed_in": "r²SCAN", "starting_structure": "a calculated one from the Materials Project"}, "ground_state": {"method": "r²SCAN", "program": "our DFT code", "energy_above_hull_meV_per_atom": 0, "magnetic_order_without_4f_moments": "none"}, "notes_on_the_results": {"notes": ["With the transitions between bands, the lowest plasmon lies at 14.52 eV, where the mean ε₁ rises through zero and ε₂, with the free electrons' part, is 0.29.", "The mean ε₂ of the transitions between bands is already over 1 at 0.3 eV, the lowest energy that is looked at, so no onset is given. A clear window, in which it stays under 1 just above the plasmon, is looked for only where the plasmon lies under 5 eV.", "The absorption of a small sphere of it in water has no strong, clear peak between 0.5 and 5 eV, but rises to 62 μm² per μm³ by 5 eV. The sphere's plasmon needs ε₁ near −3.5 and a small ε₂."]}, "run_times": {"this_property": ["Our DFT code, r²SCAN single point with independent-particle optics (17 atoms, 6×6×6 k-mesh, 117 empty bands, k·p interpolation between the k-points): 20 min on 4 vCPUs (AMD EPYC)."]}}